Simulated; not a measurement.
{"formula": "CaLa2O4", "space_group": "Fd-3m", "property": "refractive index and optical absorption", "method": {"name": "r²SCAN by independent particles, moved to HSE06's gap, without excitons, local fields, phonons or spin–orbit coupling", "program": "dft", "known_error": "In our tests on 54 crystals with direct gaps over 1.2 eV, it missed the refractive index measured below the gap by 3% on average, while Abbe numbers were about a quarter too high, and absorption near the edge was often only half the measured."}, "notes": ["r²SCAN misplaces the f levels of La, so the transitions from or to them are unreliable.", "The remaining notes are on the crystal's structure and ground state.", "The gap in r²SCAN is typically 20 to 30% too narrow, by our tests."], "caution": "The crystal's structure or ground state is in some doubt; see the notes after the results.", "structure": {"origin_choice": 2, "cell": {"a": 10.143}, "sites": [["Ca", "8a", 0.125, 0.125, 0.125], ["La", "16d", 0.5, 0.5, 0.5], ["O", "32e", 0.2598, 0.2598, 0.2598]], "relaxed_in": "r²SCAN", "starting_structure": "a calculated one from the Open Quantum Materials Database"}, "values": {"refractive_index_at_long_wavelengths": 1.87, "electronic_permittivity": 3.51, "refractive_index_at_589_nm": 1.91, "abbe_number": 36, "onset_of_direct_absorption_at_1_per_μm_eV": 5.47, "onset_above_band_gap_eV": 0.2, "onset_of_direct_absorption_at_10_per_μm_eV": 5.72, "direct_absorption_at_589_nm_per_μm": 0, "efficiency_of_an_ideal_solar_cell_0.5_μm_thick_by_direct_absorption_percent": 0.0}, "ground_state": {"method": "r²SCAN", "program": "dft", "energy_above_hull_meV_per_atom": 158, "magnetic_order": "none"}, "notes_on_the_results": {"notes": ["Every transition is moved up by 0.94 eV, which makes the least direct gap 5.35 eV, as in HSE06. The band gap in HSE06 is 5.27 eV, and without phonons nothing is absorbed between the two.", "The transition across r²SCAN's least direct gap, at Γ, is weak: its Kane energy 2|p|²/m is 0.14 eV, as a mean over polarisations. Several states lie at each end, and the Kane energy is summed over those at one end. The first transition at that point whose mean Kane energy is 1 eV or more lies 0.14 eV higher.", "Up to 12 eV, the mean ε₂, smoothed by 0.1 eV, has peaks of 5.7 at 7.3 eV, 5.1 at 8.0 eV and 4.7 at 9.9 eV.", "The onsets share the error of HSE06's gap. In our tests on crystals other than halides to which it gave 4 to 6 eV, HSE06 missed 14 measured band gaps by 0.4 eV on average, nearly always too narrow, and 28 edges of absorption by as much, either way.", "The remaining notes are on the crystal's structure and ground state.", "Another structure of this formula, one built by analogy with a form of BaLa₂O₄, in space group Pnma, lies 27 meV per atom below the crystal."]}, "run_times": {"this_property": ["HSE06 single point with band energies (14 atoms, 3×3×3 k-mesh, bands at 3 k-points): 11 s on 16 vCPUs (AMD EPYC).", "r²SCAN single point with independent-particle optics (14 atoms, 4×4×4 k-mesh, 166 bands, k·p interpolation between the k-points): 38 s on 4 vCPUs (AMD EPYC).", "r²SCAN single point with independent-particle optics (14 atoms, 4×4×4 k-mesh, 1 k-point for the optics, 86 empty bands): 12 s on 4 vCPUs (AMD EPYC).", "Together these used 6.3 vCPU-minutes."]}}